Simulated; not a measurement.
{"property": "hyperfine couplings of a paramagnetic defect, as ESR and ENDOR would see them", "host": "zircon, ZrSiO₄", "formula": "ZrSiO4", "defect": "Y on a site of Zr", "symbol": "Y_Zr", "charge": 1, "spin_S": "1", "method": "Every coupling is calculated by DFT, and not measured, in the plane-wave PAW program VASP 6.6.1 (a patched build), with the tensors as in Szász, Hornos, Marsman and Gali (Phys. Rev. B 88, 075202). Each is under its method's name: the screened hybrid HSE06; DD-PBE0, an unscreened hybrid with a share of 1/ε∞ = 0.257 of exact exchange (with ε∞ from r²SCAN in our DFT code); the meta-GGA r²SCAN; or the GGA PBEsol. With less exact exchange a trapped carrier tends to spread further. The cell has 180 sites, on r²SCAN's lattice from our DFT code, with the Γ point alone, a cutoff of 400 eV and the PAW files O, Si_GW, Y_sv and Zr_sv_GW. The starting structure and the spin came from an earlier search over sites, shapes and spins, in r²SCAN and HSE06 in our DFT code. HSE06 relaxed it at that spin, aiming at forces under 0.05 eV/Å. Each method was then made self-consistent at that one structure and spin, from HSE06's orbitals. The contact term includes VASP's perturbative term for the core's polarisation at O, which VASP finds with a GGA's potential in every method. It leaves out the frozen core's polarisation at Si, Y and Zr. No zero-field splitting is given, since this method can't give one for spins on heavier atoms or on separate anions. The calculation is scalar-relativistic, with no spin–orbit coupling, and so has no g shift and no orbital term. It has no vibrations either. Nuclear spins, moments and abundances are from EasySpin's table, after Stone (IAEA INDC(NDS)-0658 and 0650).", "lab_check": "For nuclei other than transition-metal guests' own, the method passed its check against 73 measured couplings of 45 centres: HSE06's median error in a coupling's size was 7%, with 65 within 30%. DD-PBE0's was 7%, r²SCAN's 10% and PBEsol's 19%. HSE06's median error in 16 measured quadrupole couplings' sizes was 8%, and 58 of 71 centres had the point group of their source's model. Signs weren't checked, and many of the measured values were read from abstracts or from others' tables. Another 8 measured centres have no finished calculation.", "known_error": "In tests in HSE06 on a few centres, the largest coupling of the atom with the most spin changed by up to 7% in a cell twice as large (5 centres, in SiC, AlN, Si₃N₄ and HfO₂), by up to 3% with a higher cutoff and finer grids (9 centres), and by under 1% when relaxed further (10). In the first two of those tests, weaker couplings changed by up to 11% and 6%. All of those were at the Γ point. For five more centres in smaller cells of InGaZnO₄, In₂O₃ and ZnO, three of them at a mean-value point, the higher cutoff and finer grids changed none by over 4%. In narrower gaps the spin reaches further, and the errors are larger: for Se⁺ in Si, in PBEsol, 512 sites on a mesh changed the nearest Si's coupling by about 20%, and a weaker one by over a factor of two. Each PAW file was tested on a few small radicals or free ions, against all-electron X2C in PySCF in the same functional, with the coupling's operator by our own code. Each isotope below has VASP's error in a for the worst test with s-like spin, and for the worst with pure p or d spin, whose a comes from polarisation alone, where there was such a test. Those errors are percentages of the all-electron HSE06 value, and a positive one lies on the side away from zero. With p or d spin, much of r²SCAN's and PBEsol's difference from HSE06 in a is this error in the core's treatment, so b and the atoms' spins compare the functionals more fairly. The field gradients weren't tested in that way. Quadrupole couplings of B, Zn, Ga, Ge and In may be somewhat off. Searching 61 defects again, with three times the random moves, found a lower state at 7 of their 183 stable charges (4%).", "definitions": "Couplings are for H = S·A·I, with the state's whole spin S, and include the sign of the isotope's magnetic moment. The isotropic part a is the contact term. The axial part b is half of the dipolar principal value of largest size, so an axial tensor has a + 2b along its axis and a − b across it. At g = 2, 28.0 MHz splits a line by 1 mT. Vzz is the electric field gradient's principal value of largest size, and η is |Vxx − Vyy|/|Vzz|. In the methods other than HSE06, b and Vzz are from the principal values whose axes lie nearest to HSE06's. An atom's spin is the net spin, in electrons, of all the space that is nearer to it than to any other atom, so a vacancy's is shared among its neighbours. The parts by angular momentum are those within its PAW sphere, which misses much of a diffuse orbital and can take in some of a neighbour's. Places are in Å from the defect's middle. They and the axes are in the Cartesian frame of the primitive cell below. A small v is a vacancy.", "notes": ["A small a of Zr is rough, and wasn't used in finding the point group. The couplings were calculated with VASP's fine grid doubled. "], "structure_in_HSE06": {"in_words": "One Y lies on an 8-fold site of Zr, with 8 O at 2.20 to 2.61 Å.", "atoms_as_element_x_y_z_spin": ["Y 0.00 0.00 0.00 0.00", "O -0.02 -2.17 0.35 0.00", "O -2.18 0.07 -0.48 0.01", "O -0.03 2.22 0.30 0.01", "O 1.21 0.02 1.99 0.00", "O 0.00 -1.16 -2.03 0.05", "O -1.29 0.03 1.95 0.00", "O 2.31 0.04 -0.41 0.07", "O 0.11 1.36 -2.23 0.58", "O 4.74 -0.17 -0.80 0.56", "O 1.14 3.22 -3.44 0.29", "O 6.50 -1.13 -1.97 0.34"]}, "spin_on_all_atoms_by_element": {"HSE06": {"O": 2.07, "Si": -0.03, "Y": 0.0, "Zr": -0.04}, "DD-PBE0": {"O": 2.07, "Si": -0.03, "Y": 0.0, "Zr": -0.04}, "r²SCAN": {"O": 2.08, "Si": -0.03, "Y": 0.0, "Zr": -0.05}, "PBEsol": {"O": 2.06, "Si": -0.02, "Y": 0.0, "Zr": -0.04}}, "isotopes": {"⁸⁹Y": {"I": "1/2", "γ/2π_MHz/T": -2.095, "natural_abundance_percent": 100.0, "tests_on_radicals": {"with pure d spin": "none", "with s-like spin": {"all_electron_a_in_HSE06_MHz": -782, "VASP's_error_percent": {"HSE06": 3, "r²SCAN": 4, "PBEsol": 3}}, "VASP's_error_in_b_in_HSE06_percent": 8}}, "¹⁷O": {"I": "5/2", "γ/2π_MHz/T": -5.774, "Q_barn": -0.0256, "natural_abundance_percent": 0.038, "tests_on_radicals": {"with s-like spin": {"all_electron_a_in_HSE06_MHz": -275, "VASP's_error_percent": {"HSE06": 3, "r²SCAN": 15, "PBEsol": 6}}, "with pure p spin": {"all_electron_a_in_HSE06_MHz": -58.8, "VASP's_error_percent": {"HSE06": 5, "r²SCAN": 69, "PBEsol": 19}}, "VASP's_error_in_b_in_HSE06_percent": 2}}, "²⁹Si": {"I": "1/2", "γ/2π_MHz/T": -8.465, "natural_abundance_percent": 4.6832, "tests_on_radicals": {"with s-like spin": {"all_electron_a_in_HSE06_MHz": -416, "VASP's_error_percent": {"HSE06": 1, "r²SCAN": -5, "PBEsol": 2}}, "with pure p spin": {"all_electron_a_in_HSE06_MHz": -145, "VASP's_error_percent": {"HSE06": 3, "r²SCAN": -15, "PBEsol": 8}}, "VASP's_error_in_b_in_HSE06_percent": -1}}, "⁹¹Zr": {"I": "5/2", "γ/2π_MHz/T": -3.975, "Q_barn": -0.176, "natural_abundance_percent": 11.22, "tests_on_radicals": {"with pure d spin": {"all_electron_a_in_HSE06_MHz": 241, "VASP's_error_percent": {"HSE06": 16, "r²SCAN": 58}}, "with s-like spin": {"all_electron_a_in_HSE06_MHz": -255, "VASP's_error_percent": {"HSE06": -12, "r²SCAN": -9, "PBEsol": -10}}, "VASP's_error_in_b_in_HSE06_percent": 0}}}, "about_the_shells": "No symmetry was imposed on the runs. The approximate point group has those of the crystal's operations that keep the nearby atoms within 0.07 Å (0.2 Å in a flexible network, if its bonds match), and the main spins and their couplings within 15%, in HSE06 or on a mesh if one was run. Spins and tensors are averaged over it, since the supercell and its k-point often have less symmetry than the defect. Where they split like nuclei by more than that, the group found is too low. A shell is the nuclei of one element that lie about as far from the defect's middle and whose principal values match within about 5% of the largest, by symmetry or by chance. Its values are their mean, and its place, neighbours and axis are those of one of them. Only the defect's own atoms, those with the most spin and the most strongly coupled are given, and none that lies nearly as close to the defect's image in the next cell. The values are for one frozen structure, whose spin can be gathered on fewer atoms than ESR finds. A real centre that hops or tunnels between like distortions shows their average, and one on another of the host's sites may differ.", "approximate_point_group": "C1", "shells": [{"nucleus": "⁸⁹Y", "count": 1, "role": "the defect's own", "place_Å": "0.00 0.00 0.00", "from_the_nearest_atom_with_the_most_spin_Å": 2.61, "neighbours": "8 O at 2.20 to 2.61 Å", "spin_on_each_atom": {"HSE06": 0.003, "DD-PBE0": 0.003, "r²SCAN": 0.002, "PBEsol": 0.003}, "spin_in_its_sphere_in_HSE06": {"s": -0.001, "p": 0.004, "d": 0.001, "f": 0.002}, "isotropic_a_MHz": {"HSE06": 1.35, "DD-PBE0": 1.32, "r²SCAN": 0.68, "PBEsol": 0.46}, "axial_b_MHz": {"HSE06": 0.49, "DD-PBE0": 0.48, "r²SCAN": 0.53, "PBEsol": 0.48}, "principal_values_in_HSE06_MHz": [2.33, 1.2, 0.53], "axis_of_b_in_HSE06": "0.17 0.43 0.89"}, {"nucleus": "¹⁷O", "count": 1, "place_Å": "4.74 -0.17 -0.80", "from_the_nearest_atom_with_the_most_spin_Å": 5.08, "neighbours": "1 Si at 1.66 Å and 2 Zr at 2.13 to 2.81 Å", "spin_on_each_atom": {"HSE06": 0.56, "DD-PBE0": 0.567, "r²SCAN": 0.481, "PBEsol": 0.399}, "spin_in_its_sphere_in_HSE06": {"s": 0.011, "p": 0.475}, "isotropic_a_MHz": {"HSE06": -27.8, "DD-PBE0": -27.9, "r²SCAN": -37.4, "PBEsol": -14.4}, "core's_part_of_a_in_HSE06_MHz": 38.1, "axial_b_MHz": {"HSE06": -45.1, "DD-PBE0": -45.6, "r²SCAN": -38.8, "PBEsol": -30.7}, "principal_values_in_HSE06_MHz": [-118, 17.5, 17.0], "axis_of_b_in_HSE06": "-0.55 0.46 0.69", "quadrupole_coupling_eQVzz/h_MHz": {"HSE06": -9.55, "DD-PBE0": -9.7, "r²SCAN": -7.73, "PBEsol": -5.78}, "η_in_HSE06": 0.77}, {"nucleus": "¹⁷O", "count": 1, "role": "the one with the most spin in HSE06", "place_Å": "0.11 1.36 -2.23", "neighbours": "1 Si at 1.67 Å, 1 Zr at 2.20 Å and 1 Y at 2.61 Å", "spin_on_each_atom": {"HSE06": 0.58, "DD-PBE0": 0.591, "r²SCAN": 0.438, "PBEsol": 0.336}, "spin_in_its_sphere_in_HSE06": {"s": 0.011, "p": 0.485}, "isotropic_a_MHz": {"HSE06": -26.1, "DD-PBE0": -26.3, "r²SCAN": -31.5, "PBEsol": -10.7}, "core's_part_of_a_in_HSE06_MHz": 38.6, "axial_b_MHz": {"HSE06": -45.7, "DD-PBE0": -46.6, "r²SCAN": -34.4, "PBEsol": -25.4}, "principal_values_in_HSE06_MHz": [-118, 20.0, 19.3], "axis_of_b_in_HSE06": "-0.60 -0.49 0.64", "quadrupole_coupling_eQVzz/h_MHz": {"HSE06": -9.84, "DD-PBE0": -10.1, "r²SCAN": -6.64, "PBEsol": -4.38}, "η_in_HSE06": 0.74}, {"nucleus": "¹⁷O", "count": 1, "place_Å": "6.50 -1.13 -1.97", "from_the_nearest_atom_with_the_most_spin_Å": 6.87, "neighbours": "1 Si at 1.66 Å and 2 Zr at 2.22 to 2.29 Å", "spin_on_each_atom": {"HSE06": 0.336, "DD-PBE0": 0.335, "r²SCAN": 0.318, "PBEsol": 0.285}, "spin_in_its_sphere_in_HSE06": {"s": 0.008, "p": 0.29}, "isotropic_a_MHz": {"HSE06": -24.9, "DD-PBE0": -25.0, "r²SCAN": -29.4, "PBEsol": -14.4}, "core's_part_of_a_in_HSE06_MHz": 23.5, "axial_b_MHz": {"HSE06": -27.8, "DD-PBE0": -27.8, "r²SCAN": -26.1, "PBEsol": -22.5}, "principal_values_in_HSE06_MHz": [-80.5, 3.26, 2.55], "axis_of_b_in_HSE06": "0.87 -0.30 -0.39", "quadrupole_coupling_eQVzz/h_MHz": {"HSE06": 4.2, "DD-PBE0": 4.2, "r²SCAN": 3.81, "PBEsol": 3.26}, "η_in_HSE06": 0.96}, {"nucleus": "¹⁷O", "count": 1, "place_Å": "1.14 3.22 -3.44", "from_the_nearest_atom_with_the_most_spin_Å": 2.45, "neighbours": "1 Si at 1.66 Å and 2 Zr at 2.22 to 2.28 Å", "spin_on_each_atom": {"HSE06": 0.29, "DD-PBE0": 0.288, "r²SCAN": 0.259, "PBEsol": 0.215}, "spin_in_its_sphere_in_HSE06": {"s": 0.007, "p": 0.251}, "isotropic_a_MHz": {"HSE06": -19.6, "DD-PBE0": -19.7, "r²SCAN": -21.6, "PBEsol": -9.41}, "core's_part_of_a_in_HSE06_MHz": 20.3, "axial_b_MHz": {"HSE06": -24.0, "DD-PBE0": -23.9, "r²SCAN": -21.0, "PBEsol": -16.7}, "principal_values_in_HSE06_MHz": [-67.6, 4.65, 4.08], "axis_of_b_in_HSE06": "0.28 0.89 -0.37", "quadrupole_coupling_eQVzz/h_MHz": {"HSE06": 3.83, "DD-PBE0": 3.82, "r²SCAN": 3.23, "PBEsol": 2.55}, "η_in_HSE06": 0.82}, {"nucleus": "¹⁷O", "count": 1, "place_Å": "2.31 0.04 -0.41", "from_the_nearest_atom_with_the_most_spin_Å": 3.15, "neighbours": "1 Si at 1.60 Å, 1 Zr at 2.17 Å and 1 Y at 2.34 Å", "spin_on_each_atom": {"HSE06": 0.066, "DD-PBE0": 0.065, "r²SCAN": 0.082, "PBEsol": 0.085}, "spin_in_its_sphere_in_HSE06": {"s": 0.001, "p": 0.06}, "isotropic_a_MHz": {"HSE06": -1.83, "DD-PBE0": -1.82, "r²SCAN": -3.83, "PBEsol": -0.93}, "core's_part_of_a_in_HSE06_MHz": 4.99, "axial_b_MHz": {"HSE06": -6.05, "DD-PBE0": -5.96, "r²SCAN": -7.09, "PBEsol": -6.69}, "principal_values_in_HSE06_MHz": [-13.9, 4.29, 4.15], "axis_of_b_in_HSE06": "0.97 0.13 0.18", "quadrupole_coupling_eQVzz/h_MHz": {"HSE06": 3.55, "DD-PBE0": 3.53, "r²SCAN": 3.42, "PBEsol": 3.31}, "η_in_HSE06": 0.55}, {"nucleus": "²⁹Si", "count": 1, "place_Å": "3.32 -0.01 -1.64", "from_the_nearest_atom_with_the_most_spin_Å": 3.54, "neighbours": "4 O at 1.60 to 1.66 Å", "spin_on_each_atom": {"HSE06": -0.008, "DD-PBE0": -0.008, "r²SCAN": -0.009, "PBEsol": -0.005}, "spin_in_its_sphere_in_HSE06": {"s": -0.003, "p": -0.007}, "isotropic_a_MHz": {"HSE06": 11.7, "DD-PBE0": 11.7, "r²SCAN": 11.3, "PBEsol": 8.76}, "axial_b_MHz": {"HSE06": -0.52, "DD-PBE0": -0.52, "r²SCAN": -0.38, "PBEsol": -0.35}, "principal_values_in_HSE06_MHz": [12.4, 12.0, 10.6], "axis_of_b_in_HSE06": "0.90 -0.14 0.42"}, {"nucleus": "⁹¹Zr", "count": 1, "place_Å": "6.71 0.06 -0.03", "from_the_nearest_atom_with_the_most_spin_Å": 7.08, "neighbours": "8 O at 2.06 to 2.31 Å", "spin_on_each_atom": {"HSE06": -0.014, "DD-PBE0": -0.014, "r²SCAN": -0.013, "PBEsol": -0.01}, "spin_in_its_sphere_in_HSE06": {"s": -0.002, "p": -0.001, "d": -0.01}, "isotropic_a_MHz": {"HSE06": 5.91, "DD-PBE0": 5.43, "r²SCAN": 4.34, "PBEsol": 3.43}, "axial_b_MHz": {"HSE06": 0.27, "DD-PBE0": 0.27, "r²SCAN": 0.24, "PBEsol": 0.19}, "principal_values_in_HSE06_MHz": [6.44, 5.74, 5.53], "axis_of_b_in_HSE06": "0.44 0.44 0.78", "quadrupole_coupling_eQVzz/h_MHz": {"HSE06": -22.3, "DD-PBE0": -22.3, "r²SCAN": -23.5, "PBEsol": -23.9}, "η_in_HSE06": 0.55}], "agreement_between_methods": {"about": "Each is against HSE06. The overlap is 1 − Σ|s − s′|/Σ(|s| + |s′|) over all atoms, and is 1 where their spins are the same. The counts and the mean are over the shells above that have a principal value of 5 MHz or more in HSE06, and the mean is of the changes' sizes, in the principal value whose axis lies nearest to that of HSE06's largest. DD-PBE0 has nearly HSE06's share of exact exchange in this host, so their agreement is little test.", "DD-PBE0": {"overlap_of_the_atoms'_spins": 0.99, "shells_with_the_same_sign_of_a": "7 of 7", "same_strongest_shell": false, "mean_change_in_the_largest_principal_value_percent": 2}, "r²SCAN": {"overlap_of_the_atoms'_spins": 0.87, "shells_with_the_same_sign_of_a": "7 of 7", "same_strongest_shell": true, "mean_change_in_the_largest_principal_value_percent": 12}, "PBEsol": {"overlap_of_the_atoms'_spins": 0.74, "shells_with_the_same_sign_of_a": "7 of 7", "same_strongest_shell": true, "mean_change_in_the_largest_principal_value_percent": 31}}, "host_crystal": {"space_group": "I4_1/amd", "primitive_cell_Å": ["3.3114 3.3114 2.9940", "-3.3114 -3.3114 2.9940", "3.3114 -3.3114 -2.9940"], "supercell_matrix": [[-3, -2, -2], [2, 0, -1], [0, -1, 2]], "nearest_image_Å": 13.8}, "run_times": ["a rough start in PBEsol or PBEsol+U, an HSE06 relaxation, and the couplings in HSE06 and then in the three other methods, in VASP (180 atoms): 16,080 s on 16 vCPUs (AMD EPYC)."]}